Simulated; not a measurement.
{"formula": "NH4FeBr3", "space_group": "P1", "property": "magnetic ordering temperature, exchange couplings and magnons", "method": {"name": "r²SCAN+U+rVV10 (U = 2.5 eV on Fe) fit to collinear orders' energies, with a classical Monte Carlo", "program": "The DFT code and UppASD 6.0.2", "known_error": "On oxides and fluorides with a U it was mostly too low, and came within a quarter of the measured ordering temperature for 7 of 9 in our first test but only 1 of 11 in a second, where it gave 0.1 to 2 times the measured one, and it was far too high for a ferromagnetic iodide."}, "notes": ["These values belong to the calculated collinear order, which may well not be the real one, and another order would have others.", "The couplings are from the energies of collinear orders, with the relaxed crystal held. 18 runs were made, in cells of up to 72 atoms. The k-meshes have 8 to 16 points.", "The Curie–Weiss temperature is much rougher than an ordering temperature, and can have the wrong sign where couplings compete.", "With the same couplings, quantum spins S would have mean-field and Curie–Weiss temperatures (S + 1)/S times as large as these classical ones.", "With a U the couplings and magnons may still be too strong. Classical spins order too low, which can hide that in the temperature.", "An element's sites are numbered as they come in the structure.", "The remaining notes are on the crystal's structure and ground state.", "In our tests on five chlorides and bromides, the gap in r²SCAN with a U was up to 1.5 eV too narrow.", "r²SCAN+U+rVV10 can choose the wrong magnetic order, or give one to a crystal that really has none.", "With a U, an order of the d orbitals can distort a crystal far more than it really does."], "caution": "Some of these results are doubtful; see the notes after them.", "values": {"neel_temperature_K": null}, "structure": {"cell": {"a": 6.373, "b": 7.269, "c": 7.359, "alpha": 60.9, "beta": 85.46, "gamma": 83.7}, "sites": [["N", "1a", 0, 0, 0], ["N", "1a", 0.4675, 0.6527, 0.7014], ["H", "1a", 0.0056, 0.1304, 0.8542], ["H", "1a", 0.1313, 0.9839, 0.0795], ["H", "1a", 0.3206, 0.6157, 0.7711], ["H", "1a", 0.4704, 0.6623, 0.5568], ["H", "1a", 0.4975, 0.796, 0.6871], ["H", "1a", 0.5767, 0.5361, 0.7935], ["H", "1a", 0.868, 0.0213, 0.0796], ["H", "1a", 0.9936, 0.8648, 0.9881], ["Fe", "1a", 0.2465, 0.326, 0.3556], ["Fe", "1a", 0.7477, 0.3227, 0.3572], ["Br", "1a", 0.0045, 0.5195, 0.0212], ["Br", "1a", 0.0393, 0.0006, 0.4798], ["Br", "1a", 0.4572, 0.6535, 0.226], ["Br", "1a", 0.4917, 0.1315, 0.684], ["Br", "1a", 0.5459, 0.185, 0.1629], ["Br", "1a", 0.9493, 0.4705, 0.5417]], "relaxed_in": "r²SCAN+U+rVV10 (U = 2.5 eV on Fe)", "starting_structure": "a calculated one from the Materials Project"}, "ground_state": {"method": "r²SCAN+U+rVV10", "program": "dft", "energy_above_hull_meV_per_atom": 5, "magnetic_order": "antiferromagnetic"}, "notes_on_the_results": {"notes": ["The fit is too poor for any of the figures below to be given as a value. Such a misfit comes from couplings of more than two spins, from orbitals that are filled differently in different orders, or from longer couplings than could be fitted.", "They are fitted to E = −Σ J e·e over pairs of unit vectors, so a positive J favours parallel spins. There are 7 couplings, out to 7.4 Å, which take in those of longer bonds. Of the couplings, 2 are too small to tell from none, and taken as none. The fit misses the energies by 0.35 meV per spin, where those energies span 5.1 meV per spin. The spins are Fe1 4.0 and Fe2 4.0 μB, by the orders' net moments.", "The chief couplings in meV, each with the first atom's number of such neighbours and how their spins lie: Fe1–Fe2 −1.95 (2 at 3.19 Å, opposed); Fe1–Fe1 −0.61 (2 at 6.37 Å, parallel), −0.54 (2 at 7.36 Å, opposed); Fe2–Fe2 −0.65 (2 at 7.27 Å, parallel).", "All of one atom's couplings add up to: Fe1 +3.76, Fe2 +2.62 meV. In such a sum each counts as positive where it favours this order. In the model, parallel spins lie 4.5 meV per spin above this order, with the structure held.", "Cooled in UppASD, the model ends in another collinear order, 0.65 meV per spin below this order. That gain is 28.8% of the cooled state's energy. In that state the Fe2–Fe2 pairs at 7.27 Å that are parallel in this order have a mean cosine of −1.00. The gain is under twice what the fit misses its own energies by, so it doesn't show which state is really lower.", "In a classical Monte Carlo (UppASD) the cooled state orders at 8.7 K, against 18 K in mean field. That state isn't the collinear order that was calculated. The Curie–Weiss temperature is −22 K.", "The remaining notes are on the crystal's structure and ground state.", "The crystal's relaxation began in space group P6_3 with 18 atoms in the primitive cell, and didn't keep that symmetry."]}, "run_times": {"this_property": ["r²SCAN+U+rVV10 single point, 18 runs (spin-polarised): from 17 s (36 atoms, 16 k-points) to 1.8 min (72 atoms, 12 k-points) on 16 vCPUs (AMD EPYC), summing to 17 min.", "UppASD, classical Heisenberg Monte Carlo temperature scan with the model's ground state (4 spins and 10 couplings per cell, supercells of some thousands of spins): 29 s on 16 vCPUs (AMD EPYC).", "Together these used 4.6 vCPU-hours."]}}